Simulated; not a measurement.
{"formula": "SrCrAsO6", "space_group": "P312", "property": "lattice thermal conductivity", "of": {"temperature_K": 300}, "method": {"name": "the phonons' Boltzmann equation with three-phonon, four-phonon and isotope scattering but none by spins, and wave-like tunnelling between branches, on forces from r²SCAN+U", "program": "The DFT code, phono3py 4.13 and FourPhonon 1.3, with our own scripts for the force constants", "known_error": "In our test of r²SCAN near 300 K on 44 crystals that are bonded in three dimensions, it lay typically 13% above single crystals' measured values and 50% above polycrystals', and one in ten was off by a factor of 2. None of those was a metal or a magnet, or held hydrogen."}, "notes": ["The crystal is taken as perfectly ordered, and any mixing of its elements on one kind of site, as in a solid solution, would usually lower the conductivity, and greatly if their masses differ widely.", "The conductivity is a mean over directions, for the perfect lattice as it is at 0 K, whether or not that survives to this temperature.", "The force constants were fitted to the forces in 158 randomly displaced supercells, with Born charges found by perturbation theory with PBEsol+U, on the crystal as relaxed in that, with a U of 2.8 eV on Cr.", "The forces are those of the ferromagnetic state that was calculated, at 0 K. Heat that the spins carry is left out, and so is their scattering of phonons. That scattering would lower the lattice's part, above all where the spins are disordered. In our test at 300 K, MnF₂, MnO and MnTe, and NiO and Fe₂O₃ with a U, came out at 0.7 to 1.4 times their measured conductivities, but Cr₂O₃ at 3.4 times.", "The strongest bonds set the cubic forces' share, which says little of a loosely held atom.", "The carriers' medians are weighted by the heat that each mode carries, and that of the free path needn't be the product of the other two. These medians follow whichever modes still carry the heat, so more scattering can raise them.", "Branches are counted from the lowest at each wavevector.", "The phonons' mesh has 1,089 wavevectors, and a listed mode's share of the heat is that of all its equivalent wavevectors together. The modes nearest Γ also stand for the longer waves that the mesh misses, so their shares, and those of the lowest frequencies, depend on the mesh.", "Tunnelling between branches is in the conductivity, and is left out of the shares of the heat and of the medians.", "The heat capacity and the diffusivity too are the vibrations' alone.", "Wavevectors q are in the reciprocal axes of the conventional cell.", "The remaining notes are on the crystal's structure and ground state.", "r²SCAN+U can choose the wrong magnetic order, or give one to a crystal that really has none."], "caution": "The crystal's structure or ground state is in some doubt; see the notes after the results.", "structure": {"cell": {"a": 4.93, "c": 5.366}, "sites": [["Sr", "1a", 0, 0, 0], ["Cr", "1d", "1/3", "2/3", 0.5], ["As", "1f", "2/3", "1/3", 0.5], ["O", "6l", 0.3971, 0.0044, 0.6956]], "relaxed_in": "r²SCAN+U (U = 1 eV on Cr)", "starting_structure": "a calculated one from the Alexandria database"}, "values": {"conductivity_W_per_m_K": 4.7, "conductivity_by_axis_W_per_m_K": {"a": 5.4, "b": 5.4, "c": 3.3}, "isotopically_pure_conductivity_W_per_m_K": 4.7, "conductivity_in_100_nm_grains_W_per_m_K": 3.6, "conductivity_by_axis_within_one_100_nm_grain_W_per_m_K": {"a": 4.2, "b": 4.2, "c": 2.2}, "frequency_below_which_heat_is_carried_in_100_nm_grains_cm-1": {"50%": 77, "90%": 210}, "percent_of_heat_by_the_lowest_three_branches_in_100_nm_grains": 74, "lattice_thermal_diffusivity_mm2_per_s": 1.9, "isochoric_heat_capacity_MJ_per_m3_K": 2.4, "heat_carriers": {"median_free_path_nm": 20, "median_speed_km_per_s": 3.4, "median_lifetime_ps": 6.2, "percent_of_heat_capacity_that_carries_half_the_heat": 1.2}, "frequency_below_which_heat_is_carried_cm-1": {"50%": 65, "90%": 187}, "percent_of_heat_by_frequency_cm-1": {"0 to 50": 24, "50 to 100": 53, "100 to 150": 9, "150 to 200": 6, "200 to 250": 2, "250 to 300": 1, "300 to 350": 1, "over 350": 5}, "percent_of_heat_by_branch": {"1": 26, "2": 25, "3": 28, "4": 4, "5": 1, "6": 4, "7 to 27": 12}, "modes_that_carry_the_most_heat": [{"branch": 3, "at": "q = (1/11, 0, 0)", "equivalent_wavevectors": 6, "frequency_cm-1": 53, "speed_km_per_s": 7.2, "lifetime_ps": 20, "percent_of_heat": 8.8}, {"branch": 2, "at": "q = (1/11, 0, 1/9)", "equivalent_wavevectors": 12, "frequency_cm-1": 35, "speed_km_per_s": 3.5, "lifetime_ps": 27, "percent_of_heat": 4.8}, {"branch": 3, "at": "q = (1/11, 0, 1/9)", "equivalent_wavevectors": 12, "frequency_cm-1": 62, "speed_km_per_s": 6.6, "lifetime_ps": 6.6, "percent_of_heat": 4.2}, {"branch": 3, "at": "q = (0, 0, 1/9)", "equivalent_wavevectors": 2, "frequency_cm-1": 37, "speed_km_per_s": 5.2, "lifetime_ps": 49, "percent_of_heat": 4.1}, {"branch": 1, "at": "q = (1/11, 0, 1/9)", "equivalent_wavevectors": 12, "frequency_cm-1": 31, "speed_km_per_s": 4.4, "lifetime_ps": 14, "percent_of_heat": 3.9}, {"branch": 3, "at": "q = (1/11, 1/11, 0)", "equivalent_wavevectors": 6, "frequency_cm-1": 88, "speed_km_per_s": 6.0, "lifetime_ps": 8.3, "percent_of_heat": 1.9}, {"branch": 2, "at": "q = (1/11, 0, 0)", "equivalent_wavevectors": 6, "frequency_cm-1": 29, "speed_km_per_s": 4.1, "lifetime_ps": 11, "percent_of_heat": 1.6}, {"branch": 3, "at": "q = (1/11, 0, 2/9)", "equivalent_wavevectors": 12, "frequency_cm-1": 81, "speed_km_per_s": 4.6, "lifetime_ps": 5.6, "percent_of_heat": 1.4}], "heat_capacity_weighted_anharmonic_linewidth_percent_of_frequency": 3.0, "cubic_forces_at_classical_thermal_displacements_percent_of_harmonic": 14, "four_phonon_percent_of_heat_carrying_phonons_scattering": 4, "tunnelling_percent_of_conductivity": 8}, "ground_state": {"method": "r²SCAN+U", "program": "dft", "energy_above_hull_meV_per_atom": 113, "magnetic_order": "ferromagnetic", "kind_of_order_is_decided_in_this_method": false}, "notes_on_the_results": {"notes": ["The conductivity would be 4% higher without four-phonon scattering, and unchanged in the relaxation-time approximation.", "Our own correction for the longest sound waves, which phono3py's mesh samples poorly, gives 11% of the conductivity.", "The grains' walls are taken to scatter every phonon. The conductivity in grains includes 0.39 W/(m K) of tunnelling, which was calculated again with the walls' scattering added to the modes' widths. The values by axis within one grain include tunnelling.", "Tunnelling isn't calculated again for the mean values without four-phonon scattering and with one isotope of each element, but is held at 0.38 W/(m K).", "By the fitted force constants, the lowest optical mode at Γ is 122 cm⁻¹, moving the atoms mostly perpendicular to c, with 71% of its kinetic energy on Sr and 13% on O; and the lowest mode of the waves that double the cell, at L, is 50 cm⁻¹, moving the atoms mostly perpendicular to c, with 44% of its kinetic energy on Sr, 28% on O, 16% on As and 12% on Cr. A mode can be low because its atoms are heavy, so these shares needn't show which atom is held most loosely.", "A separate calculation of its harmonic spectrum, by frozen waves, found no imaginary mode at its own wavevectors.", "The remaining notes are on the crystal's structure and ground state.", "The magnetic order is undecided, since the lowest states are too close to rank with confidence.", "The gap depends on the order: in r²SCAN+U and on the same k-points, another state, with opposed spins and no net moment, has a gap that is 0.22 eV wider.", "In our tests on oxides of tetravalent or pentavalent Cr, so narrow a gap in r²SCAN with a U was typically a quarter of HSE06's. So it may be several times too narrow, though the only one that we could set against measurement was too wide."]}, "run_times": {"this_property": ["Drawing of randomly displaced supercells: 2 s on 4 vCPUs (AMD EPYC).", "r²SCAN+U single point, 152 runs (spin-polarised): from 12 s (36 atoms, 12 k-points) to 83 s (45 atoms, 50 k-points) on 16 vCPUs (AMD EPYC), summing to 60 min.", "r²SCAN+U single point, 10 runs (27 atoms, 12 k-points, spin-polarised): 23 to 37 s each on 4 vCPUs (AMD EPYC), summing to 5.3 min.", "PBEsol+U single point, 6 runs (9 atoms, spin-polarised): from 7 s (4×4×4 k-mesh, light settings) to 21 s (8×8×8 k-mesh) on 4 vCPUs (AMD EPYC), summing to 75 s.", "PBEsol+U search for the lowest filling of the orbitals, 2 runs (9 atoms, 3×3×3 k-mesh, spin-polarised, light settings): 5 to 48 s each on 4 vCPUs (AMD EPYC).", "PBEsol+U relaxation (9 atoms, 6×6×6 k-mesh, spin-polarised, 6 steps): 28 s on 4 vCPUs (AMD EPYC).", "PBEsol+U single point with band energies (9 atoms, 448 k-points, bands at 152 k-points, spin-polarised): 17 s on 16 vCPUs (AMD EPYC).", "PBEsol+U single point with band energies, 2 runs (9 atoms, 448 k-points, spin-polarised): 21 s (bands at 25 k-points) and 29 s (bands at 63 k-points) on 4 vCPUs (AMD EPYC).", "PBEsol+U DFPT permittivity and Born charges with their ground state (9 atoms, 448 k-points, further k-points of its own for the field's response, spin-polarised): 35 s on 16 vCPUs (AMD EPYC).", "phono3py and FourPhonon, phonon Boltzmann transport with three-phonon scattering and randomly sampled four-phonon processes, after a fit of force constants to given forces (9 atoms, 1,089 three-phonon q-points): 7.0 min on 16 vCPUs (Intel Xeon).", "Together these used 19 vCPU-hours."]}}